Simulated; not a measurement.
{"material": "PdTe₂ on CdZnTe₂(110)", "family": "metallic compounds on III–V and II–VI semiconductors", "design": {"semiconductor": "CdZnTe2", "face": "(110)", "contact": "PdTe2"}, "name": "PdTe₂ on CdZnTe₂(110)", "semiconductor": "CdZnTe2", "semiconductor_face": "(110)", "contact": "PdTe2", "contact_structure": "relaxed from COD 2004955", "contact_space_group": "P-3m1", "spin": "none, so any magnetic order is left out", "terminating_element": null, "segregated_element": null, "method": "Periodic cells of alternating semiconductor and contact, each with two interfaces and its own orientation of the contact, which takes the strain. The learned potential PET-MAD chose each cell's endings and arrangement. Our DFT code then relaxed all but the semiconductor's middle in r²SCAN (PAW, 480 eV). A barrier joins r²SCAN's Fermi level to the bulk's HSE06 band edges through the electrostatic potential in that middle, with spin–orbit coupling in the valence edge. It and the interface energy are means of the cell's two interfaces. The interface energy is against the bulk semiconductor and the strained contact, whose strain energy is the learned potential's, at the chemical potentials given, which are in the middle of any range that is left free, and against the pure element for any added atoms. That with no reservoir has each cell at the potentials that favour it least, of those that the two crystals allow with the difference between the two mixed elements held as given. A relaxation has settled once its forces are under 0.12 eV/Å and the next step promises under 0.03 eV, or once they are under 0.35 eV/Å and two steps have gained under 0.03 eV.", "check_against_measurements": {"summary": "This method failed its comparison with measurements on such contacts. Against 47 published barriers of cleanly laid contacts on III–V crystals, nearly all pure metals and two on an antimony-covered face, it was 0.30 eV off (root mean square), and 0.19 eV too low on average. The difference between two contacts on one crystal was 0.22 eV off, which is worse than the 0.17 eV of predicting none, though the difference between two semiconductors under one metal did beat that. These compounds, the ordered alloys and interface energies are unchecked. So these values are this method's, and aren't known to be a real contact's.", "properties": {}}, "notes": ["every interface is clean and at 0 K; the search lets the outer 3 to 4 Å of each crystal mix, which for a reactive metal can take up most or all of the contact, as that may be only 11 Å thick", "the search is short and can miss the lowest arrangement, and the barriers have no image lowering or band bending", "the k-mesh is shifted to leave out the zone's centre, so states at a band's very edge aren't sampled; a negative barrier means that the Fermi level lies in the band, and its size is rough", "VASP supplied the band edges' small steps from the k-mesh to the true extrema, and the spin–orbit shift", "the two mixed elements' chemical potentials differ as the energies of formation of CdTe and ZnTe do, or as nearly as the contact allows", "CdZnTe₂ is an ordered crystal, which stands for the alloy with equal parts", "a parent compound's calculated gap is 0.2 to 0.4 eV too narrow, so this crystal's is probably narrower than the real alloy's", "the comparison with measurements above has no II–VI crystal; in a separate one, electron barriers on ZnS, ZnTe and CdTe were nearly 0.4 eV too low"], "electron_barrier_eV": 0.99, "hole_barrier_eV": 0.49, "hse06_band_gap_eV": 1.48, "interface_energy_J_per_m2": 0.49, "interface_energy_with_no_reservoir_J_per_m2": 0.54, "values_are": "means over the cells", "cells_without_a_result": 0, "barrier_standard_error_eV": 0.1, "barrier_standard_error_is": "from the 0.14 eV by which such a contact's cells usually scatter", "chemical_potentials_against_the_elements_eV": {"Cd": -0.86, "Zn": -0.86, "Te": -0.25, "Pd": -0.51}, "cells": [{"contact_face": "(0001)", "contact_strains_percent": [6.3, -6.7], "area_angstrom2": 114.0, "formula": "Cd28Pd24Te100Zn24", "electron_barrier_eV": 0.94, "hole_barrier_eV": 0.53, "interface_energy_J_per_m2": 0.36, "k_mesh": [4, 2, 1], "largest_force_eV_per_angstrom": 0.032, "relaxation_settled": true, "thickest_mixed_layer_angstrom": 0.0, "contact_atoms": 72, "contact_atoms_over_3.6_angstrom_from_the_semiconductors": 60, "structure_from_the_learned_potential": {"lattice_angstrom": [[4.468, 6.376, 0.0], [-13.403, 6.376, 0.0], [-5.16, 0.391, 46.008]], "species": ["Te", "Te", "Te", "Te", "Te", "Te", "Te", "Te", "Pd", "Pd", "Pd", "Pd", "Pd", "Pd", "Pd", "Pd", "Te", "Te", "Te", "Te", "Te", "Te", "Te", "Te", "Cd", "Te", "Cd", "Te", "Te", "Te", "Cd", "Cd", "Te", "Te", "Te", "Te", "Zn", "Zn", "Zn", "Zn", "Cd", "Cd", "Cd", "Cd", "Te", "Te", "Te", "Te", "Zn", "Te", "Zn", "Te", "Zn", "Te", "Zn", "Te", "Te", "Cd", "Te", "Cd", "Te", "Cd", "Te", "Cd", "Zn", "Te", "Zn", "Te", "Zn", "Te", "Zn", "Te", "Te", "Cd", "Te", "Cd", "Te", "Cd", "Te", "Cd", "Zn", "Te", "Zn", "Te", "Zn", "Te", "Zn", "Te", "Te", "Cd", "Te", "Cd", "Te", "Cd", "Te", "Cd", "Zn", "Te", "Zn", "Te", "Zn", "Te", "Zn", "Te", "Te", "Cd", "Te", "Cd", "Te", "Cd", "Te", "Cd", "Zn", "Zn", "Te", "Zn", "Te", "Zn", "Te", "Te", "Cd", "Cd", "Cd", "Te", "Te", "Te", "Te", "Cd", "Te", "Te", "Te", "Te", "Te", "Te", "Te", "Te", "Pd", "Pd", "Pd", "Pd", "Pd", "Pd", "Pd", "Pd", "Te", "Te", "Te", "Te", "Te", "Te", "Te", "Te", "Te", "Te", "Te", "Te", "Te", "Te", "Te", "Te", "Pd", "Pd", "Pd", "Pd", "Pd", "Pd", "Pd", "Pd", "Te", "Te", "Te", "Te", "Te", "Te", "Te", "Te"], "cartesian_positions_angstrom": [[-5.92, 9.003, -20.219], [-9.845, 9.862, -20.198], [-0.32, 4.336, -20.175], [-8.112, 5.883, -20.15], [-4.213, 5.12, -20.15], [-1.964, 8.192, -20.157], [-12.023, 6.653, -20.14], [1.95, 7.427, -20.101], [-3.743, 9.805, -18.883], [-7.645, 10.632, -18.828], [-4.298, 2.657, -18.819], [-0.368, 1.904, -18.782], [-9.849, 7.492, -18.758], [1.853, 5.083, -18.726], [-5.955, 6.666, -18.716], [-2.058, 5.886, -18.704], [-9.93, 5.082, -17.57], [-6.101, 4.175, -17.473], [4.077, 5.907, -17.446], [-2.162, 3.418, -17.411], [1.814, 2.68, -17.362], [-3.797, 7.531, -17.37], [0.131, 6.718, -17.355], [-7.614, 8.329, -17.28], [-6.778, 9.43, -14.585], [-4.404, 5.184, -14.478], [2.136, 3.226, -14.468], [0.011, 5.023, -14.453], [-8.97, 11.195, -14.427], [-9.042, 4.854, -14.407], [-2.267, 3.421, -14.401], [-6.621, 3.542, -14.268], [-2.226, 1.493, -12.36], [-11.21, 7.792, -12.331], [-6.76, 7.782, -12.302], [-2.204, 7.897, -12.306], [-8.968, 12.713, -12.268], [0.011, 6.408, -12.233], [-8.984, 6.299, -12.214], [-4.453, 6.426, -12.189], [-11.195, 9.533, -10.092], [-6.744, 9.539, -10.083], [-2.22, 3.188, -10.087], [-6.685, 3.214, -10.045], [0.004, 4.926, -10.028], [-8.972, 11.276, -10.031], [-4.447, 4.929, -10.004], [-8.968, 4.877, -9.984], [-8.952, 6.384, -7.796], [-6.717, 7.84, -7.824], [-4.469, 6.396, -7.79], [-2.23, 7.85, -7.822], [-13.417, 6.377, -7.808], [-11.187, 7.842, -7.83], [0.002, 6.386, -7.801], [-2.238, 1.477, -7.837], [-8.936, 4.912, -5.585], [-6.702, 9.564, -5.585], [-4.468, 4.912, -5.585], [-6.702, 3.188, -5.585], [-8.936, 11.288, -5.585], [2.234, 3.188, -5.585], [0.0, 4.912, -5.585], [-2.234, 3.188, -5.585], [-8.936, 6.376, -3.351], [-6.702, 7.841, -3.351], [-4.468, 6.376, -3.351], [-2.234, 7.841, -3.351], [-13.403, 6.376, -3.351], [-11.169, 7.841, -3.351], [0.0, 6.376, -3.351], [-2.234, 1.464, -3.351], [-8.936, 4.912, -1.117], [-6.702, 9.564, -1.117], [-4.468, 4.912, -1.117], [-6.702, 3.188, -1.117], [-8.936, 11.288, -1.117], [2.234, 3.188, -1.117], [0.0, 4.912, -1.117], [-2.234, 3.188, -1.117], [-8.936, 6.376, 1.117], [-6.702, 7.841, 1.117], [-4.468, 6.376, 1.117], [-2.234, 7.841, 1.117], [-13.403, 6.376, 1.117], [-11.169, 7.841, 1.117], [0.0, 6.376, 1.117], [-2.234, 1.464, 1.117], [-8.936, 4.912, 3.351], [-6.702, 9.564, 3.351], [-4.468, 4.912, 3.351], [-6.702, 3.188, 3.351], [-8.936, 11.288, 3.351], [2.234, 3.188, 3.351], [0.0, 4.912, 3.351], [-2.234, 3.188, 3.351], [-8.936, 6.376, 5.585], [-6.702, 7.841, 5.585], [-4.468, 6.376, 5.585], [-2.234, 7.841, 5.585], [-13.403, 6.376, 5.585], [-11.169, 7.841, 5.585], [0.0, 6.376, 5.585], [-2.234, 1.464, 5.585], [-8.98, 4.89, 7.802], [-6.745, 9.529, 7.856], [-4.451, 4.884, 7.765], [-6.718, 3.213, 7.782], [-8.944, 11.303, 7.826], [2.268, 3.14, 7.866], [0.043, 4.891, 7.773], [-2.193, 3.17, 7.841], [-4.492, 6.366, 9.956], [0.073, 6.373, 9.965], [-2.21, 7.784, 9.952], [-13.391, 6.372, 10.073], [-6.769, 7.762, 10.074], [-9.0, 6.28, 10.08], [-11.165, 7.839, 10.152], [-2.194, 1.513, 10.13], [-6.608, 3.505, 11.74], [-2.185, 3.512, 12.129], [2.227, 3.353, 12.248], [0.07, 5.112, 12.226], [-8.996, 4.765, 12.259], [-4.451, 5.115, 12.238], [-8.867, 11.308, 12.272], [-6.79, 9.411, 12.352], [-7.761, 8.462, 15.065], [1.663, 2.853, 15.165], [-2.287, 3.593, 15.259], [-3.927, 7.663, 15.259], [3.788, 6.129, 15.271], [-0.088, 6.921, 15.32], [-10.142, 5.308, 15.331], [-6.214, 4.438, 15.339], [-9.579, 10.083, 16.518], [-0.112, 4.489, 16.575], [-7.936, 6.107, 16.6], [-5.686, 9.275, 16.612], [-11.883, 6.92, 16.625], [-4.034, 5.285, 16.624], [-2.4, 1.326, 16.725], [-1.827, 8.494, 16.734], [-7.457, 10.917, 17.928], [2.056, 5.293, 17.944], [-9.697, 7.742, 17.972], [-5.777, 6.905, 17.987], [-1.857, 6.07, 17.99], [-3.589, 10.15, 18.023], [-0.231, 2.158, 18.051], [-4.168, 2.978, 18.105], [-7.481, 8.525, 20.543], [-9.727, 5.371, 20.536], [4.222, 6.168, 20.532], [0.32, 6.944, 20.536], [-3.581, 7.749, 20.538], [2.013, 2.947, 20.557], [-1.898, 3.754, 20.55], [-5.805, 4.553, 20.536], [-5.333, 9.36, 21.921], [-7.572, 6.168, 21.932], [-11.492, 6.962, 21.929], [-2.002, 1.376, 21.928], [-1.433, 8.556, 21.927], [-9.237, 10.149, 21.919], [0.257, 4.568, 21.928], [-3.653, 5.371, 21.93], [-5.414, 6.977, 23.318], [-7.65, 3.805, 23.312], [-7.082, 10.956, 23.307], [2.418, 5.351, 23.318], [-1.486, 6.177, 23.324], [-9.346, 7.78, 23.319], [0.141, 2.2, 23.304], [-3.751, 3.001, 23.303]]}, "structure_relaxed_in_r2scan": {"lattice_angstrom": [[4.468, 6.376, 0.0], [-13.403, 6.376, 0.0], [-5.183, 0.439, 45.974]], "species": ["Te", "Te", "Te", "Te", "Te", "Te", "Te", "Te", "Pd", "Pd", "Pd", "Pd", "Pd", "Pd", "Pd", "Pd", "Te", "Te", "Te", "Te", "Te", "Te", "Te", "Te", "Cd", "Te", "Cd", "Te", "Te", "Te", "Cd", "Cd", "Te", "Te", "Te", "Te", "Zn", "Zn", "Zn", "Zn", "Cd", "Cd", "Cd", "Cd", "Te", "Te", "Te", "Te", "Zn", "Te", "Zn", "Te", "Zn", "Te", "Zn", "Te", "Te", "Cd", "Te", "Cd", "Te", "Cd", "Te", "Cd", "Zn", "Te", "Zn", "Te", "Zn", "Te", "Zn", "Te", "Te", "Cd", "Te", "Cd", "Te", "Cd", "Te", "Cd", "Zn", "Te", "Zn", "Te", "Zn", "Te", "Zn", "Te", "Te", "Cd", "Te", "Cd", "Te", "Cd", "Te", "Cd", "Zn", "Te", "Zn", "Te", "Zn", "Te", "Zn", "Te", "Te", "Cd", "Te", "Cd", "Te", "Cd", "Te", "Cd", "Zn", "Zn", "Te", "Zn", "Te", "Zn", "Te", "Te", "Cd", "Cd", "Cd", "Te", "Te", "Te", "Te", "Cd", "Te", "Te", "Te", "Te", "Te", "Te", "Te", "Te", "Pd", "Pd", "Pd", "Pd", "Pd", "Pd", "Pd", "Pd", "Te", "Te", "Te", "Te", "Te", "Te", "Te", "Te", "Te", "Te", "Te", "Te", "Te", "Te", "Te", "Te", "Pd", "Pd", "Pd", "Pd", "Pd", "Pd", "Pd", "Pd", "Te", "Te", "Te", "Te", "Te", "Te", "Te", "Te"], "cartesian_positions_angstrom": [[-5.899, 9.031, -20.219], [-9.819, 9.888, -20.21], [-0.309, 4.347, -20.206], [-8.104, 5.887, -20.158], [-4.21, 5.126, -20.18], [-1.947, 8.214, -20.156], [-12.009, 6.66, -20.138], [1.97, 7.44, -20.096], [-3.736, 9.813, -18.887], [-7.632, 10.635, -18.831], [-4.29, 2.655, -18.829], [-0.369, 1.888, -18.784], [-9.85, 7.496, -18.778], [1.857, 5.082, -18.751], [-5.956, 6.657, -18.742], [-2.062, 5.883, -18.742], [-9.932, 5.101, -17.573], [-6.098, 4.168, -17.476], [4.06, 5.881, -17.421], [-2.16, 3.423, -17.425], [1.798, 2.688, -17.39], [-3.81, 7.52, -17.404], [0.116, 6.7, -17.378], [-7.613, 8.321, -17.304], [-6.768, 9.398, -14.589], [-4.415, 5.188, -14.475], [2.127, 3.214, -14.482], [0.015, 5.042, -14.462], [-8.962, 11.185, -14.437], [-9.048, 4.828, -14.405], [-2.265, 3.424, -14.402], [-6.613, 3.535, -14.234], [-2.22, 1.494, -12.361], [-11.204, 7.787, -12.332], [-6.761, 7.767, -12.292], [-2.204, 7.889, -12.292], [-8.965, 12.714, -12.268], [0.017, 6.404, -12.23], [-8.987, 6.288, -12.206], [-4.45, 6.412, -12.18], [-11.194, 9.535, -10.103], [-6.747, 9.54, -10.094], [-2.215, 3.19, -10.094], [-6.684, 3.216, -10.046], [0.01, 4.927, -10.029], [-8.969, 11.278, -10.036], [-4.443, 4.927, -9.997], [-8.968, 4.872, -9.98], [-8.952, 6.385, -7.793], [-6.717, 7.845, -7.828], [-4.47, 6.398, -7.787], [-2.229, 7.853, -7.821], [-13.416, 6.378, -7.809], [-11.185, 7.848, -7.834], [0.003, 6.386, -7.8], [-2.235, 1.481, -7.838], [-8.936, 4.912, -5.585], [-6.702, 9.564, -5.585], [-4.468, 4.912, -5.585], [-6.702, 3.188, -5.585], [-8.936, 11.288, -5.585], [2.234, 3.188, -5.585], [0.0, 4.912, -5.585], [-2.234, 3.188, -5.585], [-8.936, 6.376, -3.351], [-6.702, 7.841, -3.351], [-4.468, 6.376, -3.351], [-2.234, 7.841, -3.351], [-13.403, 6.376, -3.351], [-11.169, 7.841, -3.351], [0.0, 6.376, -3.351], [-2.234, 1.464, -3.351], [-8.936, 4.912, -1.117], [-6.702, 9.564, -1.117], [-4.468, 4.912, -1.117], [-6.702, 3.188, -1.117], [-8.936, 11.288, -1.117], [2.234, 3.188, -1.117], [0.0, 4.912, -1.117], [-2.234, 3.188, -1.117], [-8.936, 6.376, 1.117], [-6.702, 7.841, 1.117], [-4.468, 6.376, 1.117], [-2.234, 7.841, 1.117], [-13.403, 6.376, 1.117], [-11.169, 7.841, 1.117], [0.0, 6.376, 1.117], [-2.234, 1.464, 1.117], [-8.936, 4.912, 3.351], [-6.702, 9.564, 3.351], [-4.468, 4.912, 3.351], [-6.702, 3.188, 3.351], [-8.936, 11.288, 3.351], [2.234, 3.188, 3.351], [0.0, 4.912, 3.351], [-2.234, 3.188, 3.351], [-8.936, 6.376, 5.585], [-6.702, 7.841, 5.585], [-4.468, 6.376, 5.585], [-2.234, 7.841, 5.585], [-13.403, 6.376, 5.585], [-11.169, 7.841, 5.585], [0.0, 6.376, 5.585], [-2.234, 1.464, 5.585], [-8.98, 4.887, 7.798], [-6.747, 9.529, 7.86], [-4.455, 4.881, 7.764], [-6.722, 3.208, 7.786], [-8.942, 11.302, 7.824], [2.268, 3.14, 7.868], [0.042, 4.885, 7.764], [-2.198, 3.168, 7.843], [-4.502, 6.358, 9.955], [0.072, 6.359, 9.95], [-2.216, 7.769, 9.948], [-13.389, 6.37, 10.065], [-6.774, 7.76, 10.073], [-9.006, 6.272, 10.072], [-11.162, 7.843, 10.154], [-2.197, 1.505, 10.127], [-6.61, 3.487, 11.719], [-2.194, 3.533, 12.088], [2.228, 3.368, 12.245], [0.064, 5.12, 12.222], [-8.992, 4.766, 12.257], [-4.472, 5.112, 12.245], [-8.862, 11.326, 12.283], [-6.783, 9.416, 12.345], [-7.748, 8.462, 15.082], [1.682, 2.841, 15.174], [-2.268, 3.611, 15.287], [-3.917, 7.672, 15.272], [3.788, 6.116, 15.304], [-0.095, 6.924, 15.356], [-10.112, 5.317, 15.332], [-6.198, 4.452, 15.368], [-9.572, 10.069, 16.532], [-0.1, 4.487, 16.595], [-7.93, 6.106, 16.632], [-5.685, 9.284, 16.613], [-11.888, 6.904, 16.637], [-4.027, 5.298, 16.653], [-2.413, 1.332, 16.74], [-1.828, 8.497, 16.751], [-7.469, 10.901, 17.93], [2.054, 5.293, 17.951], [-9.716, 7.727, 17.971], [-5.795, 6.91, 18.014], [-1.858, 6.07, 18.014], [-3.602, 10.133, 18.027], [-0.247, 2.146, 18.052], [-4.183, 2.982, 18.109], [-7.476, 8.527, 20.551], [-9.721, 5.382, 20.522], [4.213, 6.188, 20.52], [0.318, 6.959, 20.553], [-3.572, 7.751, 20.561], [2.013, 2.961, 20.549], [-1.907, 3.776, 20.538], [-5.801, 4.565, 20.518], [-5.33, 9.365, 21.918], [-7.576, 6.162, 21.921], [-11.492, 6.967, 21.909], [-2.002, 1.386, 21.926], [-1.425, 8.566, 21.938], [-9.24, 10.155, 21.908], [0.259, 4.564, 21.916], [-3.657, 5.363, 21.926], [-5.424, 6.944, 23.323], [-7.656, 3.81, 23.31], [-7.086, 10.958, 23.28], [2.416, 5.336, 23.305], [-1.483, 6.153, 23.32], [-9.348, 7.756, 23.311], [0.146, 2.182, 23.29], [-3.75, 2.998, 23.314]]}}, {"contact_face": "(10-10)", "contact_strains_percent": [4.9, -4.4], "area_angstrom2": 85.5, "formula": "Cd21Pd16Te75Zn18", "electron_barrier_eV": 1.04, "hole_barrier_eV": 0.44, "interface_energy_J_per_m2": 0.62, "k_mesh": [4, 2, 1], "largest_force_eV_per_angstrom": 0.065, "relaxation_settled": true, "thickest_mixed_layer_angstrom": 0.0, "contact_atoms": 52, "contact_atoms_over_3.6_angstrom_from_the_semiconductors": 45, "structure_from_the_learned_potential": {"lattice_angstrom": [[4.468, 6.376, 0.0], [-8.936, 6.376, 0.0], [4.154, -0.579, 46.198]], "species": ["Pd", "Pd", "Pd", "Pd", "Te", "Te", "Te", "Te", "Te", "Te", "Te", "Te", "Te", "Te", "Te", "Cd", "Cd", "Cd", "Te", "Te", "Zn", "Zn", "Zn", "Te", "Cd", "Cd", "Cd", "Te", "Te", "Te", "Zn", "Te", "Zn", "Te", "Zn", "Te", "Te", "Cd", "Te", "Cd", "Te", "Cd", "Zn", "Te", "Zn", "Te", "Zn", "Te", "Te", "Cd", "Te", "Cd", "Te", "Cd", "Zn", "Te", "Zn", "Te", "Zn", "Te", "Te", "Cd", "Te", "Cd", "Te", "Cd", "Zn", "Te", "Zn", "Te", "Zn", "Te", "Te", "Cd", "Te", "Cd", "Te", "Cd", "Zn", "Zn", "Te", "Te", "Zn", "Te", "Cd", "Te", "Te", "Cd", "Te", "Cd", "Te", "Te", "Te", "Te", "Pd", "Pd", "Pd", "Pd", "Te", "Te", "Te", "Te", "Te", "Te", "Te", "Te", "Pd", "Pd", "Pd", "Pd", "Te", "Te", "Te", "Te", "Te", "Te", "Te", "Te", "Pd", "Pd", "Pd", "Pd", "Te", "Te", "Te", "Te", "Te", "Te", "Te", "Te"], "cartesian_positions_angstrom": [[-1.883, 3.432, -19.437], [-3.973, 9.794, -19.355], [0.431, 6.765, -19.402], [-6.185, 6.783, -19.345], [-4.185, 12.291, -18.467], [-1.942, 5.949, -18.41], [0.096, 9.276, -18.36], [-6.473, 9.293, -18.422], [-2.942, 8.541, -17.029], [-1.074, 2.33, -17.017], [2.027, 6.265, -17.232], [-5.495, 7.255, -16.627], [-4.482, 11.495, -14.547], [-4.459, 4.888, -14.54], [-0.006, 5.1, -14.559], [-2.15, 3.306, -14.455], [-2.337, 9.733, -14.366], [-6.697, 9.932, -14.01], [-2.275, 7.824, -12.308], [2.225, 7.874, -12.3], [-4.458, 6.279, -12.3], [4.434, 6.365, -12.254], [-0.008, 6.394, -12.281], [-6.691, 7.792, -12.25], [-2.253, 9.546, -10.066], [2.236, 3.181, -10.031], [-2.224, 3.205, -10.059], [0.009, 4.928, -10.044], [-4.474, 11.291, -10.02], [-4.485, 4.896, -10.026], [-4.471, 6.374, -7.812], [-2.24, 7.836, -7.82], [-8.945, 6.381, -7.804], [-6.707, 7.834, -7.807], [0.001, 6.381, -7.812], [2.231, 7.85, -7.824], [-4.468, 4.912, -5.585], [-2.234, 9.564, -5.585], [-4.468, 11.288, -5.585], [2.234, 3.188, -5.585], [0.0, 4.912, -5.585], [-2.234, 3.188, -5.585], [-4.468, 6.376, -3.351], [-2.234, 7.841, -3.351], [-8.936, 6.376, -3.351], [-6.702, 7.841, -3.351], [0.0, 6.376, -3.351], [2.234, 7.841, -3.351], [-4.468, 4.912, -1.117], [-2.234, 9.564, -1.117], [-4.468, 11.288, -1.117], [2.234, 3.188, -1.117], [0.0, 4.912, -1.117], [-2.234, 3.188, -1.117], [-4.468, 6.376, 1.117], [-2.234, 7.841, 1.117], [-8.936, 6.376, 1.117], [-6.702, 7.841, 1.117], [0.0, 6.376, 1.117], [2.234, 7.841, 1.117], [-4.468, 4.912, 3.351], [-2.234, 9.564, 3.351], [-4.468, 11.288, 3.351], [2.234, 3.188, 3.351], [0.0, 4.912, 3.351], [-2.234, 3.188, 3.351], [-4.468, 6.376, 5.585], [-2.234, 7.841, 5.585], [-8.936, 6.376, 5.585], [-6.702, 7.841, 5.585], [0.0, 6.376, 5.585], [2.234, 7.841, 5.585], [-4.471, 4.927, 7.795], [-2.208, 9.54, 7.836], [-4.444, 11.286, 7.788], [2.254, 3.198, 7.825], [-0.024, 4.889, 7.823], [-2.276, 3.18, 7.822], [0.008, 0.032, 9.987], [-4.451, 6.37, 10.033], [2.185, 7.801, 10.021], [-6.674, 7.861, 10.054], [-0.008, 6.345, 10.064], [-2.208, 7.86, 10.122], [-2.271, 10.137, 11.792], [-0.011, 4.541, 12.133], [-4.389, 5.106, 12.305], [-2.528, 3.034, 12.31], [-4.568, 11.589, 12.286], [-6.401, 9.443, 12.4], [-5.135, 8.178, 14.642], [2.001, 8.12, 14.834], [-0.189, 4.923, 15.007], [-2.528, 11.069, 15.067], [-0.3, 7.363, 15.99], [-2.539, 4.155, 15.986], [-7.112, 7.163, 16.07], [-4.853, 10.373, 16.132], [-0.526, 9.875, 16.868], [1.776, 3.214, 17.112], [-2.602, 6.576, 17.06], [4.012, 6.434, 17.191], [-3.755, 9.661, 18.593], [0.65, 6.602, 18.5], [-5.967, 6.47, 18.587], [-1.616, 3.386, 18.488], [-1.714, 5.858, 19.55], [-6.149, 8.963, 19.604], [0.523, 9.049, 19.58], [-3.895, 12.139, 19.621], [-1.824, 8.328, 20.662], [2.656, 5.069, 20.675], [-4.108, 5.144, 20.625], [0.388, 1.894, 20.636], [-5.18, 8.322, 22.086], [-0.723, 5.112, 22.017], [-2.935, 11.469, 22.098], [1.594, 8.29, 22.119], [-2.989, 4.347, 23.216], [-7.539, 7.572, 23.141], [-0.733, 7.522, 23.205], [-5.306, 10.774, 23.199], [-3.008, 6.744, 24.385], [1.329, 3.602, 24.335], [-0.773, 9.919, 24.385], [3.518, 6.869, 24.28], [-6.479, 6.759, 25.525], [-1.897, 3.667, 25.918], [-4.369, 10.103, 25.683], [0.445, 6.716, 25.664]]}, "structure_relaxed_in_r2scan": {"lattice_angstrom": [[4.468, 6.376, 0.0], [-8.936, 6.376, 0.0], [4.077, -0.524, 46.194]], "species": ["Pd", "Pd", "Pd", "Pd", "Te", "Te", "Te", "Te", "Te", "Te", "Te", "Te", "Te", "Te", "Te", "Cd", "Cd", "Cd", "Te", "Te", "Zn", "Zn", "Zn", "Te", "Cd", "Cd", "Cd", "Te", "Te", "Te", "Zn", "Te", "Zn", "Te", "Zn", "Te", "Te", "Cd", "Te", "Cd", "Te", "Cd", "Zn", "Te", "Zn", "Te", "Zn", "Te", "Te", "Cd", "Te", "Cd", "Te", "Cd", "Zn", "Te", "Zn", "Te", "Zn", "Te", "Te", "Cd", "Te", "Cd", "Te", "Cd", "Zn", "Te", "Zn", "Te", "Zn", "Te", "Te", "Cd", "Te", "Cd", "Te", "Cd", "Zn", "Zn", "Te", "Te", "Zn", "Te", "Cd", "Te", "Te", "Cd", "Te", "Cd", "Te", "Te", "Te", "Te", "Pd", "Pd", "Pd", "Pd", "Te", "Te", "Te", "Te", "Te", "Te", "Te", "Te", "Pd", "Pd", "Pd", "Pd", "Te", "Te", "Te", "Te", "Te", "Te", "Te", "Te", "Pd", "Pd", "Pd", "Pd", "Te", "Te", "Te", "Te", "Te", "Te", "Te", "Te"], "cartesian_positions_angstrom": [[-1.866, 3.405, -19.435], [-3.954, 9.751, -19.375], [0.497, 6.735, -19.413], [-6.156, 6.787, -19.409], [-4.14, 12.261, -18.508], [-1.867, 5.903, -18.435], [0.129, 9.245, -18.352], [-6.462, 9.292, -18.461], [-3.011, 8.514, -17.057], [-1.098, 2.353, -16.991], [2.067, 6.217, -17.265], [-5.512, 7.163, -16.706], [-4.514, 11.511, -14.543], [-4.483, 4.89, -14.531], [-0.028, 5.132, -14.536], [-2.167, 3.311, -14.456], [-2.373, 9.747, -14.363], [-6.734, 9.967, -13.996], [-2.282, 7.838, -12.313], [2.218, 7.896, -12.292], [-4.472, 6.299, -12.3], [4.419, 6.379, -12.249], [-0.011, 6.412, -12.257], [-6.707, 7.809, -12.267], [-2.261, 9.556, -10.068], [2.23, 3.183, -10.037], [-2.234, 3.223, -10.052], [0.005, 4.937, -10.038], [-4.483, 11.3, -10.023], [-4.492, 4.909, -10.032], [-4.475, 6.379, -7.81], [-2.242, 7.844, -7.824], [-8.949, 6.384, -7.801], [-6.711, 7.841, -7.809], [-0.001, 6.386, -7.806], [2.229, 7.858, -7.826], [-4.468, 4.912, -5.585], [-2.234, 9.564, -5.585], [-4.468, 11.288, -5.585], [2.234, 3.188, -5.585], [0.0, 4.912, -5.585], [-2.234, 3.188, -5.585], [-4.468, 6.376, -3.351], [-2.234, 7.841, -3.351], [-8.936, 6.376, -3.351], [-6.702, 7.841, -3.351], [0.0, 6.376, -3.351], [2.234, 7.841, -3.351], [-4.468, 4.912, -1.117], [-2.234, 9.564, -1.117], [-4.468, 11.288, -1.117], [2.234, 3.188, -1.117], [0.0, 4.912, -1.117], [-2.234, 3.188, -1.117], [-4.468, 6.376, 1.117], [-2.234, 7.841, 1.117], [-8.936, 6.376, 1.117], [-6.702, 7.841, 1.117], [0.0, 6.376, 1.117], [2.234, 7.841, 1.117], [-4.468, 4.912, 3.351], [-2.234, 9.564, 3.351], [-4.468, 11.288, 3.351], [2.234, 3.188, 3.351], [0.0, 4.912, 3.351], [-2.234, 3.188, 3.351], [-4.468, 6.376, 5.585], [-2.234, 7.841, 5.585], [-8.936, 6.376, 5.585], [-6.702, 7.841, 5.585], [0.0, 6.376, 5.585], [2.234, 7.841, 5.585], [-4.469, 4.93, 7.796], [-2.203, 9.533, 7.842], [-4.44, 11.28, 7.788], [2.25, 3.195, 7.83], [-0.021, 4.89, 7.837], [-2.274, 3.185, 7.816], [0.014, 0.019, 9.983], [-4.446, 6.362, 10.031], [2.192, 7.797, 10.011], [-6.667, 7.859, 10.062], [-0.02, 6.369, 10.063], [-2.215, 7.876, 10.142], [-2.259, 10.116, 11.852], [0.008, 4.515, 12.145], [-4.372, 5.114, 12.31], [-2.531, 3.044, 12.276], [-4.565, 11.592, 12.294], [-6.381, 9.438, 12.405], [-5.117, 8.152, 14.649], [1.947, 8.142, 14.815], [-0.225, 4.926, 14.982], [-2.496, 11.007, 15.063], [-0.331, 7.358, 15.928], [-2.551, 4.147, 15.97], [-7.078, 7.114, 16.077], [-4.823, 10.339, 16.137], [-0.505, 9.815, 16.864], [1.82, 3.158, 17.096], [-2.576, 6.55, 17.06], [4.049, 6.395, 17.198], [-3.772, 9.699, 18.611], [0.701, 6.549, 18.537], [-5.967, 6.462, 18.648], [-1.569, 3.344, 18.494], [-1.676, 5.824, 19.544], [-6.144, 8.958, 19.609], [0.582, 8.999, 19.58], [-3.916, 12.148, 19.65], [-1.774, 8.304, 20.63], [2.608, 5.072, 20.608], [-4.078, 5.1, 20.567], [0.378, 1.902, 20.614], [-5.187, 8.351, 22.098], [-0.725, 5.106, 22.026], [-3.008, 11.513, 22.101], [1.58, 8.32, 22.109], [-3.004, 4.356, 23.189], [-7.539, 7.601, 23.138], [-0.744, 7.532, 23.158], [-5.336, 10.789, 23.195], [-3.035, 6.758, 24.331], [1.299, 3.63, 24.316], [-0.778, 9.905, 24.355], [3.532, 6.876, 24.269], [-6.491, 6.813, 25.56], [-1.936, 3.692, 25.97], [-4.422, 10.115, 25.736], [0.413, 6.755, 25.647]]}}], "notes_on_the_results": {"notes": ["the search could add or remove atoms at the chemical potentials given, as if from a reservoir, and the interface energy includes what that gained; had the two crystals been their only source, with pure elements left over or the alloy's proportions shifted, the same cells would give 0.54 J/m², or less if those elements reacted in turn"]}, "run_times": ["structure search with the learned potential PET-MAD, 2 runs (130 to 176 atoms): 811 to 864 s each on 16 vCPUs (AMD EPYC).", "r²SCAN relaxation in our DFT code (176 atoms): 184 s on 60 vCPUs (AMD EPYC).", "r²SCAN single point in our DFT code (176 atoms): 1,387 s on 60 vCPUs (Intel Xeon).", "r²SCAN relaxation in our DFT code (130 atoms): 254 s on 16 vCPUs (AMD EPYC).", "r²SCAN single point in our DFT code (130 atoms): 424 s on 16 vCPUs (Intel Xeon)."]}